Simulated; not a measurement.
{"formula": "Ba2GeS4", "space_group": "Pnma", "property": "refractive index and optical absorption", "method": {"name": "r²SCAN+rVV10 by independent particles, moved to HSE06's gap, without excitons, local fields, phonons or spin–orbit coupling", "program": "dft", "known_error": "In our tests on 54 crystals with direct gaps over 1.2 eV, it missed the refractive index measured below the gap by 3% on average, while Abbe numbers were about a quarter too high, and absorption near the edge was often only half the measured."}, "notes": ["The onsets share the error of HSE06's gap. In our tests on 150 semiconductors to which it gave 1 to 4 eV, HSE06 missed the measured gap by 0.3 eV on average, and was up to about 1 eV too narrow in ionic ones.", "The remaining notes are on the crystal's structure and ground state.", "A real form can lie above another if it is made at high pressure or temperature. DFT can also misrank two forms, as r²SCAN puts rutile above anatase, and hcp Co above bcc.", "The gap in r²SCAN+rVV10 is typically 20 to 30% too narrow, by our tests."], "structure": {"cell": {"a": 8.963, "b": 6.831, "c": 12.279}, "sites": [["Ba", "4c", 0.0186, 0.25, 0.1704], ["Ba", "4c", 0.3738, 0.25, 0.9179], ["Ge", "4c", 0.2725, 0.25, 0.5754], ["S", "4c", 0.0161, 0.25, 0.9048], ["S", "4c", 0.1877, 0.25, 0.4062], ["S", "8d", 0.1743, 0.5131, 0.6471]], "relaxed_in": "r²SCAN+rVV10", "starting_structure": "a measured one from the Crystallography Open Database"}, "values": {"refractive_index_at_long_wavelengths": 2.24, "electronic_permittivity": 5.04, "refractive_index_at_589_nm": 2.34, "refractive_index_at_589_nm_by_polarisation": {"along a": 2.36, "along b": 2.36, "along c": 2.29}, "birefringence_at_long_wavelengths": 0.066, "birefringence_at_589_nm": 0.073, "abbe_number": 18, "onset_of_direct_absorption_at_1_per_μm_eV": 3.55, "onset_above_band_gap_eV": 0.18, "onset_of_direct_absorption_at_10_per_μm_eV": 4.3, "direct_absorption_at_589_nm_per_μm": 0, "efficiency_of_an_ideal_solar_cell_0.5_μm_thick_by_direct_absorption_percent": 1.1}, "ground_state": {"method": "r²SCAN+rVV10", "program": "dft", "energy_above_hull_meV_per_atom": 15, "magnetic_order": "none"}, "notes_on_the_results": {"notes": ["Every transition is moved up by 0.63 eV, which makes the least direct gap 3.36 eV, as in HSE06. That is also its band gap.", "The transition across r²SCAN+rVV10's least direct gap, at Γ, is forbidden or nearly so: its Kane energy 2|p|²/m is under 0.01 eV. The first transition at that point whose mean Kane energy is 1 eV or more lies 0.35 eV higher.", "Some polarisation reaches 1 per μm at 3.50 eV, and at 3.94 eV all of them do, a spread of 0.44 eV. By axis, it is first reached at 3.94 eV along a, 3.50 eV along b and 3.61 eV along c.", "Up to 10 eV, the mean ε₂, smoothed, has a peak of 10 at 7.1 eV.", "The remaining notes are on the crystal's structure and ground state.", "The crystal lies 15 meV per atom above another structure of this formula, one built by analogy with a form of Sr₂GeS₄, in space group P2_1/m."]}, "run_times": {"this_property": ["HSE06 single point with band energies (28 atoms, 18 k-points, bands at 1 k-point): 38 s on 32 vCPUs (AMD EPYC).", "r²SCAN+rVV10 single point with independent-particle optics, 2 runs (28 atoms, 24 k-points): 21 s (1 k-point for the optics, 98 empty bands) and 7.9 min (174 empty bands) on 16 vCPUs (AMD EPYC).", "Together these used 2.5 vCPU-hours."]}}